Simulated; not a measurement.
{"title": "Selective deposition: Hf(NMe₂)₄ [tetrakis(dimethylamido)hafnium] on a layer of the inhibitor hexyne [3-hexyne] on bare cubic TaN(100), distorted", "layer": {"each_molecule_binds_by": "hexyne → C₆H₉* + ½ H₂", "molecules_in_the_full_cell": 5, "molecules_per_nm2": 3.2, "note": "The layer is taken as given here, whether or not it would form and last at a process's temperature."}, "notation": "A star marks what is bound to the surface, and an inhibitor's group is written as its formula in square brackets.", "series": [{"series": "Selective deposition: Hf(NMe₂)₄ [tetrakis(dimethylamido)hafnium] on a layer of hexyne [3-hexyne] on each surface", "what_changes": "the surface"}, {"series": "Selective deposition: each precursor on a layer of hexyne [3-hexyne] on bare cubic TaN(100), distorted", "what_changes": "the precursor"}, {"series": "Selective deposition: Hf(NMe₂)₄ [tetrakis(dimethylamido)hafnium] on a layer of each inhibitor on bare cubic TaN(100), distorted", "what_changes": "the inhibitor"}], "method": {"slab": "The slab was cut from the bulk crystal, with 3 atomic layers. The lowest is held at the bulk's places. The best arrangements from annealing with the learned potential PET-MAD-S were at most 0.01 eV lower in DFT. Learned potentials proposed the layer's packing. For this record DFT relaxed all but the 32 held atoms of the slab's 171 (Ta₄₈C₃₀H₄₅N₄₈), in a periodic cell of 12.41 by 12.41 Å at 90° (1.54 nm²) that is 27.5 Å high. Those atoms and that height are the full layer's.", "dft": "Plane-wave PAW DFT, with a cutoff of 510 eV (around which the plane waves fade out), a 3×3 mesh of k-points centred on Γ, Gaussian smearing of 0.2 eV and a dipole correction. Each gas is one molecule in a box, at the same cutoff. Structures were converged on r²SCAN+rVV10's own forces, to 0.05 eV/Å, or at worst 0.1, unless a doubt says otherwise, by our optimiser, in which a learned potential only chooses the next point. Each energy is then a single point with a search for lower electronic states, magnetic ones included. The values in optB88-vdW and rev-vdW-DF2 are such single points on r²SCAN+rVV10's structures, and not those methods' own minima or saddles.", "search": "The structures were proposed by the potential PET-MAD (PET-MAD-S 1.6, learned from r²SCAN without spin), with D3(BJ) added. It would flatten this face, so its forces on the face's atoms were shifted to vanish at the clean slab's structure in DFT. For binding, the whole precursor was dropped on the layer from up to 28 starts, and the lowest were briefly annealed with the layer. A reaction's own start counts as bound too, unless the potential's way in to it has a hump that would hinder it. A lower start behind such a hump is noted, or listed as a reaction if it binds by over 1.8 eV. Each search's energies count from the lowest, in DFT, of a few forms of the layer alone, among them any lower one that it had itself made. These reactions were searched, unless a note says otherwise: the sort that is fastest on the clean face and up to two others, at the roomiest places that the layer leaves, and the likeliest of a few sorts of attack on the inhibitor. For each, the precursor was lowered into the layer from up to 28 starts, held with its bonds half made, and annealed. The lowest structures were climbed to saddles, or scanned along those bonds. Where the top was low, the precursor was also drawn back out by stages, to look for a higher point on its way in. DFT then converged the best path's top and its products, but didn't follow the path between them. A saddle has a negative curvature in DFT along the reacting bonds, and may have soft unstable motions besides. Where none was reached, the top is a structure that springs held, without the springs' energy, which can lie above or below the true saddle. Where the way in has a top too, the values are for the one whose free energy at 500 K is estimated to be higher, and each rate takes whichever is higher by its own method and temperature. A second learned potential also annealed some of the best structures, and its structure is used where DFT found that clearly lower. A lower pose or path, or another reaction altogether, may exist.", "warnings": "The optimiser's points go through the program's interface for dynamics, which can warn of a trajectory's energy whenever the search jumps to an unrelated structure. A real change of electronic state at a given structure shows against its single point, and is then listed as a doubt.", "states": "All of these are r²SCAN+rVV10's, unless a key names another method. An atom's number is its place in the cell, and a bonded neighbour is any atom within about 1.3 times the sum of the covalent radii, which at a saddle can be a mere contact. Energies count from the surface before the step, with any arriving gas far away. Atoms' moments are Hirshfeld's. The dipole is the whole cell's, and is positive where its positive end is on top. The room above a site is the mean distance to the inhibitors' nearest heavy atom from points 1.5, 3 and 4.5 Å above it, each counted up to 6 Å. Positions are those of the precursor and the atoms that hold it, with the vacuum along +z.", "rates": "Rates are by transition-state theory, from each named method's energies on r²SCAN+rVV10's structures, with a value for each temperature. The spread is the range of the methods' logarithms. rev-vdW-DF2 and optB88-vdW are close kin, so their agreement shows little. Gases are ideal, with their translation, rigid rotation, symmetry number and spin. Estimated vibrations come from a rule of ours, which turns a gas's rigid motions into soft vibrations and is fitted to calculated ones, so their prefactors are only typical ones. On 919 calculated states, most of them outside that fit, it misses the free energy's thermal part by 12% on average (about 13-fold in a rate at 280 °C), and by far more with bulky ligands, so it's shifted to match a like calculated state where there is one. For a bulky precursor that is bonded or reacting on an insulator's layer, that shift instead comes from fits of ours to how tightly its structure is held, made on about 4,000 calculated states. With each face left out in turn, they miss those states' thermal part by 5% on average (about threefold in a rate at 250 °C). They're less sure in the most crowded states, and at a top that is no saddle. On a conductor's layer the same fits are used, and are less sure, since they were made on insulators. They're corrected there by half of their mean miss on the clean face, for that precursor or else for others. Every site is taken to cover 0.2 nm², to match the calculated one, to ignore its neighbours and to trap each molecule that strikes it while it's empty. Desorption follows from that by detailed balance. “At once” marks a constant over kT/h, about 10¹³ s⁻¹, where this theory fails and no spread is given. A reaction's rate is how fast an unreacted site is converted for good, if that were its only reaction. A product can fall back until its by-product leaves, or until a further step uses it up, which is assumed to take a second. Only the time that a site spends unreacted is counted, so a rate can exceed that step's. An H atom that splits off an arriving molecule on a metal is assumed not to return. The rate includes the wait for a molecule, so it can't exceed the collisions, and methods that all reach that limit may still differ on the barrier. Tunnelling, other conformers and a weakly bound molecule's free gliding are left out, so the spread isn't the whole error. These are single steps on an ideal face, and not rates of growth."}, "known_errors": ["This method's transition states missed our check against measurements: r²SCAN+rVV10 put 18 of 19, mostly of small molecules on silicon and metals, lower against the gas than experiments do, and was off by 0.38 eV on average (76% of their mean size, or 3.7 decades in a rate at 250 °C), and rev-vdW-DF2 by 0.30 eV (59%). A second check judged r²SCAN+rVV10's mean errors by pass marks that we fixed beforehand. Its measurements are mostly of small molecules, and its desorptions mostly of weakly bound ones, near 200 K. The 55 free-energy barriers to desorption from metals were 22% off, mostly too high, which passes, but is no better than guessing one value for all (rev-vdW-DF2 was 30% off, mostly too low, and misses). Without Au and Ag r²SCAN+rVV10's error is 32%, which would miss. The 31 on bare oxides and graphite were 18% off, which passes (rev-vdW-DF2 was 29% off, and misses). The 20 prefactors of desorption were 1.5 decades off, mostly too high, which only just passes, but is no better than guessing one value for all. The 16 free-energy barriers to a first reaction on metals were 26% off, mostly too low, which misses (rev-vdW-DF2 was 26% off, mostly too low, and misses). The 14 free-energy barriers to a layer's decomposition on metals were 51% off, mostly too high, which misses, and is no better than guessing one value for all (rev-vdW-DF2 was 50% off, and misses). The worst was four times too high, in a perfect layer that left its fragments no free site, and 3 more layers gave no value. The 10 chances that a precursor reacts at a collision were 4.2 decades off, too high in 8, which misses, and is no better than guessing one value for all (rev-vdW-DF2 was 4.0 decades off, too high in 8, and misses). About half of those references are our estimates from the dose that saturates a face, whereas the calculation is for its best site. The 12 chances that H₂ or CH₄ reacts at a collision with a metal were 1.6 decades off, too high in 12, which passes (rev-vdW-DF2 was 1.0 decades off, too high in 10, and passes). The 43 full layers' densities were 27% off, which misses. On metals the outcome was right for 42 of 43 molecules that react on heating, and 18 of 27 that leave whole, which misses. Another 5 of its slowest cases hadn't ended. No rate was checked for a precursor of Mo, Ru or Hf, on a native oxide, or for any precursor on a layer.", "The layer is one packing in a small periodic cell, on an ideal slab, and a missing molecule repeats in every cell. A real layer has a range of gaps, and boundaries and dirt, and can spread aside to make room. A co-reactant can also change it, as by hydrolysing a silane's remaining ligands. So these numbers don't say whether a real film grows. No barrier in a layer has been checked against a measurement.", "Forty cases on layers were searched again, from another seed and with twice the effort. In r²SCAN+rVV10, 76 bound states moved by 0.06 eV on average (5% of the binding), and three were lower by 0.2 to 0.9 eV. 126 reactions' tops moved by 0.15 eV (13% of their mean distance from the gas's level): 12 were lower by 0.2 to 1.3 eV, and 14 higher by 0.2 to 1.0. So the fastest rate at 250 °C moved over a hundredfold on 17 of 75 faces. Both searches share their potentials and their rules for sites, and can miss the same path.", "Outside the rates, energies are electronic ones, extrapolated to no smearing, with no zero-point, thermal or entropy terms and no spin–orbit coupling. They hold for this slab and coverage, and the slab's size wasn't varied for this case.", "These are calculated steps on ideal slabs, and no forecast of whether or where a film grows, even where the methods agree. A rule that we built on such steps called 22 of 50 published cases of selective deposition rightly (44%), where always saying “no selectivity” gets 25.", "The TaN(100) slab isn't in its lowest form. The values here count from the slab as it was prepared, unless they say otherwise. We didn't test whether a state has taken a lower form.", "Our TaN(100) has only three planes, which may be too few. "], "doubts": ["Real cubic TaN has vacancies. This perfect, thin slab distorts, which lifts one top N in four and lowers the energy by about 0.17 eV for each top Ta. That pattern is this cell's, not a measured one, and an adsorbate can change it."], "on_the_full_layer": {"the_layer_alone": {"room_above_the_roomiest_site_Å": 2.5, "moments_muB": {"cell": 0.85}, "work_function_eV": 3.27, "dipole_e_Å": 0.18}, "binding": {"doubts": ["Some of these results are doubtful; see the notes after them."], "value": {"quantity": "adsorption energy of the whole precursor, which is negative where it binds", "eV": {"r²SCAN+rVV10": -0.81, "optB88-vdW": -1.01, "rev-vdW-DF2": -0.69}, "agreement": "The slab's 3 methods with dispersion agree on the sign, and span 0.32 eV, or 40% of r²SCAN+rVV10's value."}, "held_by": "no bond or hydrogen bond, going by distances", "shortest_distances_Å": {"its H to an inhibitor's H": 2.2}, "height_of_its_Hf_above_the_undisturbed_layer's_highest_heavy_atom_Å": 2.7, "bader_charge_of_the_bound_molecule_e": 0.01, "notes": ["optB88-vdW's values are less sure, since the program warned of the bound precursor (density in vacuum).", "In optB88-vdW the atoms' moments differ much from r²SCAN+rVV10's in the bound precursor and the layer alone.", "rev-vdW-DF2's values are less sure, since the program warned of the bound precursor (density in vacuum).", "In rev-vdW-DF2 the atoms' moments differ much from r²SCAN+rVV10's in the bound precursor and the layer alone."], "notes_on_the_results": {"doubts": ["The program warned of the electronic state or energy of the bound precursor (density in vacuum)."]}}, "reactions": [{"sort": "scission of one of its C–H bonds on the face's metal atoms", "equation": "Hf(NMe₂)₄ → C₈H₂₃HfN₄* + H*, by C–H scission, on the face's metal atoms", "outcome": "DFT converged a saddle, which in the learned potential leads from the whole precursor to the products. On the way in between the inhibitors, the potential found no hump that lay above both its own top of the reaction and a level 1.1 eV under the gas.", "doubts": ["Some of these results are doubtful; see the notes after them."], "values": [{"quantity": "energy of the saddle, from the layer and the gas apart", "eV": {"r²SCAN+rVV10": 0.89, "optB88-vdW": 0.8, "rev-vdW-DF2": 1.11}, "agreement": "The slab's 3 methods with dispersion agree on the sign, and span 0.31 eV, or 35% of r²SCAN+rVV10's value."}, {"quantity": "barrier, from the bound precursor to the saddle", "eV": {"r²SCAN+rVV10": 1.69, "optB88-vdW": 1.81, "rev-vdW-DF2": 1.8}, "agreement": "The slab's 3 methods with dispersion span 0.12 eV, or 7% of r²SCAN+rVV10's value."}, {"quantity": "that top less the same reaction's on the clean face, each from its own reactants apart, in its own cell and at its own best site, which needn't be the same one", "eV": {"r²SCAN+rVV10": 4.67, "optB88-vdW": 4.01, "rev-vdW-DF2": 4.09}, "agreement": "The slab's 3 methods with dispersion agree on the sign, and span 0.66 eV, or 14% of r²SCAN+rVV10's value."}, {"quantity": "reaction energy with all the products on the surface, from the layer and the gas apart", "eV": {"r²SCAN+rVV10": 0.19, "optB88-vdW": 0.06, "rev-vdW-DF2": 0.42}, "agreement": "The slab's 3 methods with dispersion agree on the sign, and span 0.36 eV, or 189% of r²SCAN+rVV10's value."}], "notes": ["optB88-vdW's values are less sure, since the program warned of the products on the surface (density in vacuum).", "In optB88-vdW the atoms' moments differ much from r²SCAN+rVV10's in the reaction's top, the products on the surface and the layer alone.", "rev-vdW-DF2's values are less sure, since the program warned of the products on the surface (density in vacuum).", "In rev-vdW-DF2 the atoms' moments differ much from r²SCAN+rVV10's in the reaction's top, the products on the surface and the layer alone."], "states": [{"state": "the reaction's top", "energy_eV": 0.89, "lengths_Å": {"C173–H176": 1.76, "H176–Ta66": 2.01, "C173–Ta70": 4.58}, "height_of_its_Hf_above_the_undisturbed_layer's_highest_heavy_atom_Å": 1.2, "bonded_neighbours_Å": {"Ta66": "H176 2.01, N81 2.15, N82 2.17, N94 2.22, N93 2.25, N50 2.28", "Ta70": "N54 2.09, N85 2.21, N86 2.21, N81 2.22, N82 2.25", "C173": "H177 1.08, H178 1.08, N174 1.32", "H176": "Ta66 2.01"}, "bader_charges_e": {"Ta66": 1.98, "Ta70": 1.84, "C173": 0.61, "H176": -0.35}, "moments_muB": {"cell": 0.18, "Ta66": 0.0, "Ta70": -0.05, "C173": 0.0, "H176": 0.0}, "work_function_eV": 2.4, "dipole_e_Å": 0.91}, {"state": "the products on the surface", "energy_eV": 0.19, "lengths_Å": {"C173–H176": 3.12, "H176–Ta66": 1.78, "C173–Ta70": 5.8}, "height_of_its_Hf_above_the_undisturbed_layer's_highest_heavy_atom_Å": 2.5, "bonded_neighbours_Å": {"Ta66": "H176 1.78, N81 2.16, N82 2.20, N94 2.21, N93 2.23, N50 2.31", "Ta70": "N54 2.08, N85 2.20, N86 2.20, N81 2.23, N82 2.25", "C173": "H178 1.08, H177 1.09, N174 1.34", "H176": "Ta66 1.78"}, "bader_charges_e": {"Ta66": 2.02, "Ta70": 1.88, "C173": 0.48, "H176": -0.47}, "moments_muB": {"cell": 1.94, "Ta66": 0.01, "Ta70": 0.05, "C173": 0.36, "H176": 0.0}, "work_function_eV": 2.53, "dipole_e_Å": 0.82}], "positions_Å": {"the reaction's top": "N50 4.65 7.56 8.05; N54 7.78 7.93 8.07; Ta66 4.74 7.80 10.31; Ta70 7.76 7.74 10.14; N81 6.17 6.21 10.42; N82 6.24 9.36 10.47; N85 9.37 6.25 10.40; N86 9.28 9.33 10.33; N93 3.16 6.19 10.39; N94 3.08 9.28 10.36; Hf172 6.55 6.64 16.53; C173 5.25 8.18 13.95; N174 5.12 7.42 15.03; C175 3.80 7.50 15.68; H176 4.80 7.71 12.32; H177 4.52 8.96 13.78; H178 6.24 8.36 13.56; H179 3.60 6.59 16.25; H180 3.00 7.59 14.94; H181 3.75 8.36 16.36; C182 9.35 6.68 17.72; N183 8.56 6.30 16.56; C184 9.32 5.41 15.71; H185 10.33 7.08 17.42; H186 8.85 7.43 18.32; H187 9.56 5.80 18.35; H188 8.73 5.05 14.87; H189 9.68 4.53 16.28; H190 10.21 5.90 15.29; C191 6.45 9.44 17.51; N192 6.35 8.06 17.93; C193 6.29 7.95 19.38; H194 5.58 10.03 17.82; H195 6.51 9.51 16.42; H196 7.35 9.93 17.92; H197 6.27 6.90 19.68; H198 7.17 8.42 19.85; H199 5.40 8.44 19.78; C200 4.70 5.07 18.40; N201 5.91 5.05 17.59; C202 6.56 3.76 17.64; H203 4.24 6.05 18.39; H204 3.96 4.34 18.04; H205 4.93 4.82 19.44; H206 5.89 2.97 17.25; H207 7.47 3.76 17.04; H208 6.83 3.48 18.67"}, "notes_on_the_results": {"doubts": ["Its product has a HfC₈H₂₃N₄ with no bond to the face or the layer. Whether that would stay wasn't calculated.", "The program warned of the electronic state or energy of the products on the surface (density in vacuum, unconfirmed state)."]}}, {"sort": "scission of its Hf–NMe₂ bond", "equation": "Hf(NMe₂)₄ → Hf(NMe₂)₃* + NMe₂*", "outcome": "Its products didn't keep their bonds as DFT relaxed them."}], "not_searched": ["No attack on the inhibitor was searched, since none of the usual sorts suits it and this precursor.", "The clean face's reaction Hf(NMe₂)₄ → C₈H₂₃HfN₄* + H*, by C–H scission, with the H going to the face's N wasn't searched here."], "rates": {"celsius": [150, 250, 350], "gas_pressure_Pa": 10, "log10_collisions_with_a_site_per_second": [4.1, 4.1, 4.0], "the_whole_molecule": {"vibrations": "estimated", "entropy_of_adsorption_J_per_mol_K_at_250_C_and_1_bar": -215, "desorption": {"log10_prefactor_per_second_at_250_C": 19.1, "arrhenius_activation_energy_eV_at_250_C": {"r²SCAN+rVV10": 0.69, "optB88-vdW": 0.89}, "log10_rate_constant_per_second": {"r²SCAN+rVV10": [10.8, 12.4, "at once"], "rev-vdW-DF2": [12.2, "at once", "at once"], "optB88-vdW": [8.4, 10.5, 11.9], "spread": [3.8, null, null]}}, "log10_share_of_sites_taken_if_it_did_not_react": {"r²SCAN+rVV10": [-6.7, -8.3, -9.4], "rev-vdW-DF2": [-8.0, -9.4, -10.3], "optB88-vdW": [-4.3, -6.4, -7.8], "spread": [3.7, 3.0, 2.5]}}, "reactions": [{"equation": "Hf(NMe₂)₄ → C₈H₂₃HfN₄* + H*, by C–H scission, on the face's metal atoms", "note": "By r²SCAN+rVV10 at 150 °C its H could return within a second, so its rate holds only if that H is carried off.", "vibrations": "estimated", "over_its_transition_state_from_the_bound_molecule": {"log10_prefactor_per_second_at_250_C": 10.2, "arrhenius_activation_energy_eV_at_250_C": {"r²SCAN+rVV10": 1.55, "rev-vdW-DF2": 1.66, "optB88-vdW": 1.67}, "log10_rate_constant_per_second": {"r²SCAN+rVV10": [-8.3, -4.8, -2.4], "rev-vdW-DF2": [-9.7, -5.9, -3.3], "optB88-vdW": [-9.7, -5.9, -3.3], "spread": [1.4, 1.1, 0.9]}}, "log10_reverse_rate_constant_per_second": {"r²SCAN+rVV10": [2.3, 3.9, 5.0], "rev-vdW-DF2": [2.4, 4.0, 5.1], "optB88-vdW": [1.7, 3.5, 4.7], "spread": [0.7, 0.5, 0.4]}, "log10_chance_that_a_colliding_molecule_reacts_before_it_leaves": {"r²SCAN+rVV10": [-19.1, -17.2, -15.9], "rev-vdW-DF2": [-21.8, -19.4, -17.7], "optB88-vdW": [-18.1, -16.4, -15.2], "spread": [3.7, 3.0, 2.5]}, "log10_rate_per_site_per_second": {"r²SCAN+rVV10": [-15.0, -13.1, -11.8], "rev-vdW-DF2": [-17.7, -15.3, -13.6], "optB88-vdW": [-14.0, -12.3, -11.1], "spread": [3.7, 3.0, 2.5]}}]}}, "on_the_layer_with_one_molecule_missing": {"doubts": ["Some of these results are doubtful; see the notes after them."], "the_layer_alone": {"room_above_the_roomiest_site_Å": 3.4, "moments_muB": {"cell": -0.28}, "work_function_eV": 3.3, "dipole_e_Å": 0.23}, "binding": {"value": {"quantity": "adsorption energy of the whole precursor, which is negative where it binds", "eV": {"r²SCAN+rVV10": -1.11, "optB88-vdW": -1.24, "rev-vdW-DF2": -0.87}, "agreement": "The slab's 3 methods with dispersion agree on the sign, and span 0.37 eV, or 33% of r²SCAN+rVV10's value."}, "held_by": "no bond or hydrogen bond, going by distances", "shortest_distances_Å": {"its H to the face's Ta": 2.28}, "height_of_its_Hf_above_the_undisturbed_layer's_highest_heavy_atom_Å": 0.8, "bader_charge_of_the_bound_molecule_e": 0.04, "notes": ["In optB88-vdW the atoms' moments differ much from r²SCAN+rVV10's in the bound precursor and the layer alone.", "In rev-vdW-DF2 the atoms' moments differ much from r²SCAN+rVV10's in the bound precursor and the layer alone."]}, "reactions": [{"sort": "scission of one of its C–H bonds on the face's metal atoms", "equation": "Hf(NMe₂)₄ → C₈H₂₃HfN₄* + H*, by C–H scission, on the face's metal atoms", "outcome": "DFT converged a saddle. On the way in between the inhibitors, the potential found no hump that lay above both its own top of the reaction and a level 1.1 eV under the gas.", "doubts": ["Some of these results are doubtful; see the notes after them."], "values": [{"quantity": "energy of the saddle, from the layer and the gas apart", "eV": {"r²SCAN+rVV10": 0.13, "optB88-vdW": -0.17, "rev-vdW-DF2": 0.2}, "agreement": "The slab's 3 methods with dispersion disagree on the sign, and span 0.37 eV, or 285% of r²SCAN+rVV10's value."}, {"quantity": "barrier, from the bound precursor to the saddle", "eV": {"r²SCAN+rVV10": 1.24, "optB88-vdW": 1.07, "rev-vdW-DF2": 1.08}, "agreement": "The slab's 3 methods with dispersion span 0.17 eV, or 14% of r²SCAN+rVV10's value."}, {"quantity": "that top less the same reaction's on the clean face, each from its own reactants apart, in its own cell and at its own best site, which needn't be the same one", "eV": {"r²SCAN+rVV10": 3.91, "optB88-vdW": 3.04, "rev-vdW-DF2": 3.18}, "agreement": "The slab's 3 methods with dispersion agree on the sign, and span 0.87 eV, or 22% of r²SCAN+rVV10's value."}, {"quantity": "reaction energy with all the products on the surface, from the layer and the gas apart", "eV": {"r²SCAN+rVV10": -0.89, "optB88-vdW": -0.98, "rev-vdW-DF2": -0.57}, "agreement": "The slab's 3 methods with dispersion agree on the sign, and span 0.41 eV, or 46% of r²SCAN+rVV10's value."}], "notes": ["In optB88-vdW the atoms' moments differ much from r²SCAN+rVV10's in the reaction's top, the products on the surface and the layer alone.", "In rev-vdW-DF2 the atoms' moments differ much from r²SCAN+rVV10's in the reaction's top, the products on the surface and the layer alone."], "states": [{"state": "the reaction's top", "energy_eV": 0.13, "lengths_Å": {"C158–H161": 2.14, "H161–Ta67": 1.85, "C158–Ta67": 3.65}, "height_of_its_Hf_above_the_undisturbed_layer's_highest_heavy_atom_Å": 1.2, "bonded_neighbours_Å": {"Ta67": "H161 1.85, N94 2.17, N82 2.20, N83 2.20, N95 2.23, N51 2.30", "C158": "H162 1.08, H163 1.09, N159 1.31", "H161": "Ta67 1.85"}, "bader_charges_e": {"Ta67": 2.02, "C158": 0.58, "H161": -0.43}, "moments_muB": {"cell": 0.07, "Ta67": 0.01, "C158": 0.16, "H161": 0.0}, "work_function_eV": 2.36, "dipole_e_Å": 1.0}, {"state": "the products on the surface", "energy_eV": -0.89, "lengths_Å": {"C158–H161": 2.82, "H161–Ta67": 1.79, "C158–Ta67": 3.66}, "height_of_its_Hf_above_the_undisturbed_layer's_highest_heavy_atom_Å": 0.3, "bonded_neighbours_Å": {"Ta67": "H161 1.79, N95 2.13, N94 2.19, N83 2.22, N82 2.25, N51 2.30", "C158": "H162 1.10, H163 1.10, N159 1.48, Ta66 2.29", "H161": "Ta67 1.79"}, "bader_charges_e": {"Ta67": 2.04, "C158": -0.09, "H161": -0.47}, "moments_muB": {"cell": -0.81, "Ta67": 0.0, "C158": 0.0, "H161": 0.0}, "work_function_eV": 3.3, "dipole_e_Å": 0.16}], "positions_Å": {"the reaction's top": "N51 4.64 11.02 8.06; Ta67 4.66 10.76 10.34; N82 6.28 9.29 10.58; N83 6.15 12.37 10.46; N94 3.07 9.27 10.38; N95 3.11 12.35 10.35; Hf157 5.44 10.00 16.49; C158 5.17 9.13 13.57; N159 5.90 9.82 14.41; C160 7.01 10.55 13.80; H161 4.53 10.64 12.19; H162 5.57 8.86 12.60; H163 4.26 8.66 13.93; H164 6.57 11.26 13.09; H165 7.68 9.87 13.25; H166 7.58 11.09 14.55; C167 2.66 8.49 17.07; N168 3.49 9.55 16.57; C169 2.76 10.54 15.79; H170 2.13 7.97 16.26; H171 3.26 7.75 17.61; H172 1.89 8.87 17.76; H173 3.44 11.31 15.39; H174 2.00 11.06 16.38; H175 2.27 10.08 14.91; C176 6.34 7.28 16.94; N177 6.51 8.62 17.49; C178 7.43 8.64 18.60; H179 5.63 7.29 16.09; H180 5.94 6.58 17.68; H181 7.28 6.87 16.55; H182 7.55 9.66 18.98; H183 7.08 8.01 19.43; H184 8.43 8.27 18.31; C185 7.27 12.15 17.20; N186 5.85 11.87 17.12; C187 5.04 13.01 17.49; H188 7.87 11.27 16.92; H189 7.57 12.96 16.51; H190 7.58 12.44 18.21; H191 3.98 12.76 17.41; H192 5.24 13.31 18.53; H193 5.24 13.88 16.85"}, "notes_on_the_results": {"doubts": ["Its saddle wasn't followed down to the reactants and the products.", "The single point of the reaction's top lies 0.06 eV below the run that made its structure, so the two are probably in different electronic states."]}}, {"sort": "scission of its Hf–NMe₂ bond", "equation": "Hf(NMe₂)₄ → Hf(NMe₂)₃* + NMe₂*"}], "not_searched": ["No attack on the inhibitor was searched, since none of the usual sorts suits it and this precursor.", "The clean face's reaction Hf(NMe₂)₄ → C₈H₂₃HfN₄* + H*, by C–H scission, with the H going to the face's N wasn't searched here."], "rates": {"celsius": [150, 250, 350], "gas_pressure_Pa": 10, "log10_collisions_with_a_site_per_second": [4.1, 4.1, 4.0], "the_whole_molecule": {"vibrations": "estimated", "entropy_of_adsorption_J_per_mol_K_at_250_C_and_1_bar": -215, "desorption": {"log10_prefactor_per_second_at_250_C": 19.1, "arrhenius_activation_energy_eV_at_250_C": {"r²SCAN+rVV10": 1.0, "rev-vdW-DF2": 0.76, "optB88-vdW": 1.12}, "log10_rate_constant_per_second": {"r²SCAN+rVV10": [7.2, 9.5, 11.0], "rev-vdW-DF2": [10.0, 11.8, 12.9], "optB88-vdW": [5.7, 8.3, 10.0], "spread": [4.3, 3.5, 2.9]}}, "log10_share_of_sites_taken_if_it_did_not_react": {"r²SCAN+rVV10": [-3.0, -5.4, -7.0], "rev-vdW-DF2": [-5.9, -7.7, -8.9], "optB88-vdW": [-1.6, -4.2, -5.9], "spread": [4.3, 3.5, 3.0]}}, "reactions": [{"equation": "Hf(NMe₂)₄ → C₈H₂₃HfN₄* + H*, by C–H scission, on the face's metal atoms", "note": "By r²SCAN+rVV10 at 150 °C its H could return within a second, so its rate holds only if that H is carried off.", "vibrations": "estimated", "over_its_transition_state_from_the_bound_molecule": {"log10_prefactor_per_second_at_250_C": 12.1, "arrhenius_activation_energy_eV_at_250_C": {"r²SCAN+rVV10": 1.1, "rev-vdW-DF2": 0.94, "optB88-vdW": 0.93}, "log10_rate_constant_per_second": {"r²SCAN+rVV10": [-1.0, 1.5, 3.2], "rev-vdW-DF2": [0.9, 3.1, 4.5], "optB88-vdW": [1.0, 3.2, 4.6], "spread": [2.0, 1.7, 1.4]}}, "log10_reverse_rate_constant_per_second": {"r²SCAN+rVV10": [2.3, 4.7, 6.4], "rev-vdW-DF2": [5.2, 7.1, 8.3], "optB88-vdW": [4.8, 6.7, 8.1], "spread": [2.9, 2.4, 1.9]}, "log10_chance_that_a_colliding_molecule_reacts_before_it_leaves": {"r²SCAN+rVV10": [-8.1, -7.9, -7.8], "rev-vdW-DF2": [-9.1, -8.7, -8.4], "optB88-vdW": [-4.6, -5.1, -5.4], "spread": [4.5, 3.6, 3.0]}, "log10_rate_per_site_per_second_if_it_were_the_only_reaction": {"r²SCAN+rVV10": [-4.0, -3.9, -3.7], "rev-vdW-DF2": [-4.9, -4.6, -4.3], "optB88-vdW": [-0.5, -1.0, -1.3], "spread": [4.4, 3.6, 3.0]}}, {"equation": "Hf(NMe₂)₄ → Hf(NMe₂)₃* + NMe₂*"}]}, "notes_on_the_results": {"doubts": ["The program warned of the electronic state or energy of the layer alone (uncompensated moments)."]}}, "run_times": ["annealing of the layer with the learned potential PET-MAD and D3(BJ), 2 runs (156 to 171 atoms): 325 to 938 s each on 16 vCPUs (AMD EPYC, Intel Xeon).", "search for the precursor's poses on the layer with the learned potential PET-MAD and D3(BJ), 2 runs (193 to 208 atoms): 837 to 1,018 s each on 16 vCPUs (AMD EPYC).", "search for the precursor's reaction in the layer with the learned potential PET-MAD and D3(BJ), 4 runs (193 to 208 atoms): 2,476 to 5,720 s each on 16 vCPUs (AMD EPYC).", "r²SCAN+rVV10 relaxation of a molecule in the DFT code, with the learned potential PET-MAD choosing the steps (37 atoms): 169 s on 16 vCPUs (AMD EPYC).", "r²SCAN+rVV10 single point of a molecule in the DFT code, with a search for lower electronic states (37 atoms): 47 s on 16 vCPUs (AMD EPYC).", "r²SCAN+rVV10 relaxation, with the learned potential PET-MAD choosing the steps, 12 runs (193 to 208 atoms): 476 to 2,678 s each on 32 vCPUs (AMD EPYC, Intel Xeon).", "anneals by molecular dynamics, and relaxations with a learned potential, and not DFT, 8 runs (193 to 208 atoms): 132 to 185 s each on one shared H100.", "r²SCAN+rVV10 single point, with a search for lower electronic states, 11 runs (156 to 208 atoms): 3,308 to 8,392 s each on 32 vCPUs (AMD EPYC, Intel Xeon).", "r²SCAN+rVV10 relaxation, with the learned potential PET-MAD choosing the steps, 8 runs (156 to 171 atoms): 409 to 4,002 s each on 16 vCPUs (AMD EPYC, Intel Xeon).", "r²SCAN+rVV10 search for a saddle in the DFT code, with the learned potential PET-MAD choosing the steps, 6 runs (193 to 208 atoms): 696 to 3,641 s each on 32 vCPUs (AMD EPYC, Intel Xeon).", "rev-vdW-DF2 single point, with a search for lower electronic states, 10 runs (156 to 208 atoms): 514 to 1,329 s each on 32 vCPUs (AMD EPYC, Intel Xeon).", "optB88-vdW single point, with a search for lower electronic states, 10 runs (156 to 208 atoms): 536 to 1,677 s each on 32 vCPUs (AMD EPYC, Intel Xeon).", "rev-vdW-DF2 single point of a molecule in the DFT code, with a search for lower electronic states (37 atoms): 23 s on 16 vCPUs (AMD EPYC).", "optB88-vdW single point of a molecule in the DFT code, with a search for lower electronic states (37 atoms): 24 s on 16 vCPUs (AMD EPYC)."]}